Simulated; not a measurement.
{"formula": "Mn3FeS6", "space_group": "R-3", "property": "relaxed structure and formation energy", "method": {"name": "r²SCAN", "program": "dft", "known_error": "On magnetic metals in our tests, it missed measured formation enthalpies by 0.08 eV per atom and volumes by 2% on average. Its competing phases and elements may have used any of our builds. Put on one zero, their energies agreed within 0.13 meV per atom in nine of ten, but about one magnetic run in fifty ended in another state."}, "notes": ["A learned potential took the relaxation's first steps, and DFT finished it. No distortion of lower symmetry was looked for, except any that an order of spins or orbitals brings, so the crystal may be unstable against one.", "The hull is built from a list of measured and predicted phases of these elements, in the same method. Most of those were relaxed by a learned potential and then loosely by DFT, which in a few left the potential's cell as it was.", "In our tests the cohesive energies of 22 transition metals missed by 0.4 eV per atom on average, and a compound carries its elements' errors in proportion.", "The states at the Fermi level are averaged over about 0.1 eV.", "A label such as Mn1 counts that element's sites, in the structure's order.", "Our list of phases has no other structure of this formula, so none was compared.", "Without a U, r²SCAN can turn an insulating sulfide or selenide with moments into a metal, as r²SCAN did GaV₄S₈ in our tests, though most such metals had no gap in HSE06 either.", "r²SCAN can give a metal moments that are too large, or that the real one lacks, and can choose the wrong order."], "values": {"formation_energy_eV_per_atom": -0.795, "energy_above_hull_meV_per_atom": 53, "cohesive_energy_eV_per_atom": 4.0, "band_gap_eV": 0.0, "states_at_fermi_level_per_eV_per_atom": 0.31, "unenhanced_sommerfeld_coefficient_mJ_per_K2_per_mol_of_atoms": 0.74, "density_g_per_cm3": 3.88, "volume_Å3_per_atom": 17.68, "magnetic_order": "ferrimagnetic", "kind_of_order_is_decided_in_this_method": true, "net_moment_μB_per_formula_unit": 7.0, "dimensions_of_bonding": 3, "is_polar": false, "nearest_neighbours_Å": {"Mn–S": 2.38, "Fe–S": 2.42}, "neighbours": {"Mn1": "6 S at 2.46 Å [MnS₆ octahedron]", "Mn2": "6 S (3 at 2.38 and 3 at 2.43 Å) and 1 Fe at 2.96 Å [MnS₆ octahedron, angles 87 to 96°]", "Fe": "6 S at 2.42 Å and 2 Mn at 2.96 Å [FeS₆ octahedron, angles 87 to 93°]", "S": "3 Mn (1 at 2.38, 1 at 2.43 and 1 at 2.46 Å) and 1 Fe at 2.42 Å"}, "shortest_distances_of_other_pairs_Å": {"Mn–Mn": 3.48}, "lowest_mixture_of_other_formulas": [{"formula": "Mn2FeS4", "space_group": "Fd-3m", "share_of_atoms": 0.7, "formation_energy_eV_per_atom": -0.877, "structure_is_by_analogy": true}, {"formula": "MnS2", "space_group": "P-3m1", "share_of_atoms": 0.3, "formation_energy_eV_per_atom": -0.782, "structure_is_by_analogy": true}], "energy_above_that_mixture_meV_per_atom": 53}, "structure": {"cell": {"a": 6.015, "c": 16.932}, "sites": [["Mn", "3a", 0, 0, 0], ["Mn", "6c", 0, 0, 0.3254], ["Fe", "3b", 0, 0, 0.5], ["S", "18f", 0.0143, 0.3461, 0.2535]], "relaxed_in": "r²SCAN", "before_relaxation": {"source": "a calculated one from the Open Quantum Materials Database", "space_group": "R-3", "cell": {"a": 5.714, "c": 16.011}, "sites": [["Mn", "3a", 0, 0, 0], ["Mn", "6c", 0, 0, 0.3264], ["Fe", "3b", 0, 0, 0.5], ["S", "18f", 0.0059, 0.3456, 0.25]]}}, "notes_on_the_results": {"notes": ["Through its 6 S, Mn1 shares edges with 6 Mn, and corners with 6 Fe. Through its 6 S, Mn2 shares a face with 1 Fe, edges with 6 Mn, and corners with 3 Fe. Through its 6 S, Fe shares faces with 2 Mn, and corners with 12 Mn.", "The formation energy is relative to antiferromagnetic δ-Mn (lower in r²SCAN than its usual form), ferromagnetic bcc Fe and orthorhombic S₈.", "The relaxed crystal is itself among the listed phases, one from OQMD."]}, "run_times": {"relaxation_and_ground_state": ["The learned potential PET-OMat, first guess at the structure, which DFT may not use (10 atoms): 10 s on 4 vCPUs (AMD EPYC).", "r²SCAN single point, 26 runs (spin-polarised): from 7 s (10 atoms, 6×6×6 k-mesh, light settings) to 62 s (20 atoms, 108 k-points, light settings) on 4 vCPUs, summing to 9.4 min.", "r²SCAN single point (20 atoms, 108 k-points, spin-polarised, light settings): 3 s on one H100 GPU.", "r²SCAN relaxation, 2 runs (10 atoms, spin-polarised): 22 s (245 k-points, 6 steps) and 50 s (320 k-points, 9 steps) on 4 vCPUs (Intel Xeon 6975P-C).", "r²SCAN relaxation, 2 runs (spin-polarised): 11 s (10 atoms, 6×6×6 k-mesh, 7 steps) and 33 s (20 atoms, 120 k-points, 9 steps) on 16 vCPUs (AMD EPYC).", "r²SCAN single point (10 atoms, 6×6×6 k-mesh, spin-polarised, light settings): 62 s on 4 vCPUs (Intel Xeon Platinum 8488C).", "r²SCAN single point with band energies (10 atoms, 448 k-points, bands at 246 k-points, spin-polarised): 40 s on 16 vCPUs (Intel Xeon).", "r²SCAN single point with band energies, 2 runs (10 atoms, 448 k-points, spin-polarised): 19 s (bands at 15 k-points) and 23 s (bands at 62 k-points) on 4 vCPUs (AMD EPYC).", "Together these used 72 vCPU-minutes and 3 s of an H100."]}}